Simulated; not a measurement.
{"material": "amorphous Ta₅₁Ti₂₈Al₁₆Nb₅ oxide", "family": "optical oxide films and glasses", "design": {"base": "Ta", "second": "Al", "second_percent": 16, "third": "Ti", "third_percent": 28, "fourth": "Nb", "fourth_percent": 5}, "nominal_atomic_percent": {"Al": 5.0, "Nb": 1.56, "O": 68.75, "Ta": 15.94, "Ti": 8.75}, "method": "One cell of this glass, which learned potentials quenched from the melt and DFT then relaxed. One cell's values scatter about the glass's. Springs kept the hot anions from pairing. So fast a quench leaves more disorder than a real glass has, and the composition may really crystallise or unmix. VASP then calculated the cells in r²SCAN+rVV10 at one k-point, without spin. A cell counts as relaxed if no force is over 0.15 eV/Å. A learned potential proposes how the ions follow a strain or a field, and directions in which it slides are pinned. That can leave one cell's modulus a fifth too high. The moduli are Voigt's averages, an upper bound. Neighbours are counted within 1.32 times the cation's usual distance to its three nearest anions, and their means are over the cations. The mean bond length averages each kind of bond's median. The formation energy is from the elements' crystals and molecules, whose runs had their own cutoff and k-meshes, with no correction. The electrons' responses are plain r²SCAN's. The spectrum is of independent electrons on a finer mesh, with the empty bands raised by HSE06's shift. Tauc's line is fitted where α is 30,000 to 200,000 per cm, and no gap is given where it ends well below the cells' lowest transitions. The index is at 633 nm, from ε∞ in a finite field, with that spectrum's dispersion.", "check_against_measurements": {"summary": "Against measurements on dense films and bulk glasses of oxides and oxynitrides, this method's mean error, and its root-mean-square error in a change, were: density 1% low and 5% (45 cases); Young's modulus 18% low and 21% (29 cases); index 1% high and 3% (34 cases); dielectric constant κ 3% low and 37% (76 cases); Tauc gap 13% low and 23% (31 cases, and 1 with no value). Over amorphous materials of all sorts, they were 1% high and 2% for 50 bond lengths, and 1% high and 13% for 53 coordination numbers. No formation energy or thermal conductivity was compared.", "properties": {"density": {"bar": "met", "least_change_taken_as_resolved": "12%"}, "Young's modulus": {"bar": "missed, with an error in a change of 21% (23% among films), against a bar of 11% and 64% for predicting no change", "least_change_taken_as_resolved": "26%"}, "refractive index": {"bar": "missed, with an error in a change of 4.1% among films, against a bar of 3.5% and 19% for predicting no change", "least_change_taken_as_resolved": "7%"}, "dielectric constant κ": {"bar": "missed, with an error in a change of 37% (45% among films), against a bar of 15% and 90% for predicting no change", "least_change_taken_as_resolved": "57%"}, "Tauc gap": {"bar": "missed, with an error in a change of 23%, against a bar of 9% and 39% for predicting no change", "least_change_taken_as_resolved": "26%"}, "mean bond length": {"bar": "missed, with an error in a change of 2.7% among films, against a bar of 2% and 22% for predicting no change", "least_change_taken_as_resolved": "4%"}, "mean coordination number": {"bar": "missed, with an error in a change of 13% (15% among films), against a bar of 10% and 69% for predicting no change", "least_change_taken_as_resolved": "17%"}}}, "atoms_in_the_cell": {"Al": 5, "Nb": 1, "O": 68, "Ta": 16, "Ti": 9}, "density_g_per_cm3": 5.962, "youngs_modulus_gpa": 102.131, "mean_coordination": 5.548, "mean_bond_length_angstrom": 1.952, "formation_energy_ev_per_atom": -3.112, "static_dielectric_constant": 18.052, "refractive_index": 2.106, "tauc_gap_ev": 4.279, "bulk_modulus_gpa": 74.02, "shear_modulus_gpa": 40.208, "electronic_dielectric_constant": 4.244, "hse06_gap_between_levels_at_gamma_ev": 3.966, "failures": [], "structure_from_the_learned_potential": {"cubic_cell_side_angstrom": 10.982, "positions_angstrom": {"Al": [[0.451, 4.146, 5.436], [10.53, 2.158, 9.027], [4.497, 2.95, 3.663], [8.462, 8.729, 10.034], [1.077, 0.822, 6.651]], "Nb": [[8.826, 4.686, 7.966]], "O": [[8.301, 1.515, 4.387], [10.0, 5.348, 9.251], [5.719, 5.793, 0.975], [9.788, 1.425, 2.013], [4.755, 3.492, 10.797], [3.325, 1.544, 8.832], [6.038, 10.661, 7.068], [5.263, 8.721, 3.551], [9.957, 8.476, 0.016], [9.197, 9.498, 8.659], [9.477, 1.906, 10.352], [7.424, 3.073, 6.066], [1.311, 2.662, 6.345], [2.864, 0.742, 6.438], [1.162, 9.957, 7.229], [0.937, 3.178, 9.558], [0.655, 6.443, 0.784], [4.741, 5.67, 7.388], [3.14, 3.893, 8.207], [9.422, 2.997, 7.954], [9.691, 4.845, 6.077], [9.821, 8.803, 6.132], [2.507, 4.558, 0.081], [10.566, 3.998, 0.707], [0.96, 10.385, 1.091], [5.031, 8.602, 0.596], [7.715, 5.249, 4.298], [7.64, 10.033, 10.882], [1.607, 9.001, 4.866], [3.186, 3.798, 2.659], [0.443, 8.091, 2.609], [3.79, 9.771, 8.279], [5.61, 4.059, 2.694], [2.505, 1.716, 0.427], [7.727, 4.269, 0.415], [9.829, 10.138, 3.416], [9.987, 7.12, 4.288], [10.957, 0.834, 8.053], [2.834, 7.66, 6.972], [6.232, 1.492, 9.448], [7.333, 7.443, 9.584], [7.19, 1.97, 0.637], [1.624, 6.017, 9.052], [3.794, 1.431, 2.922], [10.896, 0.154, 5.446], [6.992, 7.042, 2.574], [6.677, 10.514, 4.682], [5.198, 1.97, 7.065], [3.284, 10.129, 2.502], [4.517, 7.184, 9.397], [8.318, 3.496, 2.764], [7.76, 6.193, 7.085], [5.903, 8.128, 7.232], [5.555, 1.597, 4.414], [7.278, 7.887, 5.107], [8.435, 0.416, 6.766], [2.22, 8.523, 10.61], [1.047, 1.205, 3.266], [5.944, 10.919, 1.972], [3.853, 3.484, 5.233], [4.894, 10.619, 10.234], [9.149, 5.86, 2.045], [10.342, 2.843, 4.684], [0.455, 4.973, 3.788], [4.219, 9.871, 5.316], [1.674, 5.218, 6.26], [7.06, 4.468, 8.877], [3.638, 6.497, 2.175]], "Ta": [[0.615, 8.57, 0.782], [0.636, 5.081, 10.437], [4.907, 10.842, 3.51], [4.021, 4.767, 1.391], [2.799, 5.873, 7.551], [4.889, 0.477, 8.383], [6.182, 6.653, 8.257], [3.941, 8.82, 9.982], [10.097, 1.026, 3.856], [6.908, 1.18, 5.907], [9.092, 2.787, 0.962], [3.307, 2.636, 6.742], [7.309, 5.167, 2.17], [10.77, 8.927, 4.516], [5.248, 7.554, 2.088], [2.221, 0.626, 1.983]], "Ti": [[10.765, 6.171, 2.712], [8.56, 3.508, 4.701], [8.426, 6.616, 5.307], [6.476, 3.217, 10.275], [6.477, 0.264, 0.231], [2.62, 9.383, 6.425], [2.77, 2.864, 10.011], [9.851, 10.32, 7.3], [5.925, 9.111, 5.614]]}}, "structure_relaxed_by_dft": {"cubic_cell_side_angstrom": 10.894, "positions_angstrom": {"Al": [[0.463, 4.118, 5.376], [10.437, 2.159, 8.93], [4.463, 2.942, 3.658], [8.332, 8.592, 9.971], [1.02, 0.793, 6.633]], "Nb": [[8.727, 4.551, 7.84]], "O": [[8.231, 1.53, 4.374], [9.863, 5.233, 9.171], [5.637, 5.794, 1.0], [9.721, 1.393, 1.921], [4.699, 3.469, 10.719], [3.285, 1.546, 8.753], [6.033, 10.555, 7.053], [5.209, 8.619, 3.631], [9.81, 8.37, 0.035], [9.064, 9.269, 8.553], [9.2, 2.119, 10.126], [7.429, 3.104, 6.116], [1.275, 2.625, 6.321], [2.802, 0.704, 6.439], [1.088, 9.797, 7.152], [0.924, 3.156, 9.505], [0.653, 6.414, 0.753], [4.745, 5.571, 7.218], [3.132, 3.896, 8.194], [9.593, 2.986, 7.645], [9.632, 4.866, 5.952], [9.707, 8.659, 6.056], [2.475, 4.556, 0.084], [10.521, 3.975, 0.762], [0.913, 10.343, 1.05], [5.01, 8.49, 0.548], [7.652, 5.251, 4.284], [7.578, 9.967, 10.745], [1.648, 9.026, 4.745], [3.127, 3.754, 2.667], [0.479, 8.051, 2.587], [3.741, 9.662, 8.192], [5.554, 4.06, 2.7], [2.539, 1.698, 0.439], [7.631, 4.287, 0.428], [9.712, 10.04, 3.354], [9.973, 7.052, 4.233], [10.874, 0.744, 8.089], [2.87, 7.613, 6.808], [6.168, 1.466, 9.388], [7.193, 7.31, 9.58], [7.079, 1.962, 0.705], [1.58, 6.013, 8.948], [3.754, 1.412, 2.958], [10.752, 0.142, 5.409], [6.951, 7.06, 2.545], [6.665, 10.441, 4.673], [5.161, 1.938, 6.999], [3.3, 10.016, 2.432], [4.375, 7.019, 9.245], [8.248, 3.478, 2.751], [7.752, 6.152, 7.051], [5.86, 8.048, 7.194], [5.561, 1.624, 4.383], [7.265, 7.85, 5.07], [8.399, 0.436, 6.771], [2.17, 8.46, 10.497], [1.048, 1.159, 3.286], [5.937, 10.741, 1.988], [3.816, 3.464, 5.221], [4.814, 10.514, 10.161], [9.094, 5.828, 2.04], [10.274, 2.838, 4.605], [0.539, 4.929, 3.728], [4.196, 9.897, 5.278], [1.689, 5.158, 6.22], [7.003, 4.356, 8.773], [3.547, 6.478, 2.189]], "Ta": [[0.573, 8.518, 0.756], [0.609, 5.049, 10.3], [4.878, 10.766, 3.535], [3.956, 4.751, 1.413], [2.824, 5.861, 7.477], [4.83, 0.445, 8.318], [6.127, 6.539, 8.18], [3.892, 8.698, 9.88], [10.008, 1.018, 3.784], [6.875, 1.187, 5.906], [9.017, 2.827, 0.966], [3.25, 2.626, 6.727], [7.242, 5.178, 2.184], [10.708, 8.88, 4.456], [5.17, 7.524, 2.1], [2.21, 0.599, 1.97]], "Ti": [[10.74, 6.11, 2.649], [8.505, 3.517, 4.678], [8.454, 6.601, 5.287], [6.43, 3.154, 10.221], [6.403, 0.245, 0.265], [2.604, 9.359, 6.342], [2.792, 2.872, 9.962], [9.771, 10.155, 7.264], [5.915, 9.01, 5.567]]}}, "run_times": ["melt and quench on the learned potential PET-MAD-S 1.6 (with VASP's single points, to correct its pressure), 6 runs (96 to 100 atoms): 4,175 to 8,660 s each on 4 vCPUs (AMD EPYC, Intel Xeon).", "r²SCAN+rVV10 relaxation in VASP, 6 runs (96 to 100 atoms): 263 to 3,055 s each on 16 vCPUs (AMD EPYC, Intel Xeon).", "r²SCAN response to a field in VASP, 4 runs (96 to 99 atoms): 1,265 to 3,297 s each on 16 vCPUs (AMD EPYC).", "r²SCAN+rVV10 force constants in VASP, 4 runs (96 to 99 atoms): 467 to 2,659 s each on 16 vCPUs (AMD EPYC, Intel Xeon).", "r²SCAN+rVV10 elastic constants in VASP, 6 runs (96 to 100 atoms): 1,134 to 1,541 s each on 16 vCPUs (AMD EPYC, Intel Xeon).", "HSE06 levels in VASP, 4 runs (96 to 99 atoms): 194 to 365 s each on 16 vCPUs (AMD EPYC).", "r²SCAN optical spectrum in VASP, 4 runs (96 to 99 atoms): 486 to 963 s each on 16 vCPUs (AMD EPYC, Intel Xeon).", "r²SCAN response to a field in VASP (again, by damped steps, as the Born charges had missed their sum rule) (99 atoms): 2,864 s on 16 vCPUs (AMD EPYC)."]}